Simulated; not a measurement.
{"formula": "Ca2Co5B4", "space_group": "Fmmm", "property": "Bader charges", "method": {"name": "r²SCAN, with Bader's analysis of the density", "program": "our DFT code", "known_error": "In our tests on over 100 crystals, our DFT code's and VASP's mean charges of an element differed by 0.01 e in the median, and by about 0.3 e at most, in perchlorates, where our DFT code's match a calculation with all the electrons."}, "notes": ["Sites are numbered by element in the order of the structure's list, and are given only where an element's atoms differ by 0.05 e or more.", "A Bader charge is not an oxidation state: in a salt it's usually smaller, and in an alloy it also counts how the atoms share the space.", "Our own script averages the atoms' charges, and gives any maximum of the density on a bond between two like atoms of a non-metal or metalloid to those atoms.", "Electrons between the atoms, as in an electride, count as an atom's unless the density has a maximum there.", "The remaining notes are on the crystal's structure and ground state.", "r²SCAN puts the magnetic metals Cr, Fe and Co too low in energy beside many of their compounds, so one that has been made can seem unstable, most of all where that element is among its competing phases."], "caution": "The crystal's structure or ground state is in some doubt; see the notes after the results.", "structure": {"cell": {"a": 5.068, "b": 9.309, "c": 10.447}, "sites": [["Ca", "8i", 0, 0, 0.3551], ["Co", "4a", 0, 0, 0], ["Co", "8e", 0.25, 0.25, 0], ["Co", "8f", 0.25, 0.25, 0.25], ["B", "16m", 0, 0.162, 0.1287]], "relaxed_in": "r²SCAN", "starting_structure": "a calculated one from the Open Quantum Materials Database"}, "values": {"mean_charges_e": {"Ca": 1.35, "Co": -0.17, "B": -0.46}, "charges_of_unlike_sites_e": {"Co1": -0.27, "Co2": -0.1, "Co3": -0.19}, "mean_basin_volumes_Å3": {"Ca": 11.9, "Co": 12.2, "B": 9.6}}, "ground_state": {"method": "r²SCAN", "program": "our DFT code", "energy_above_hull_meV_per_atom": 33, "magnetic_order": "ferromagnetic", "kind_of_order_is_decided_in_this_method": false}, "notes_on_the_results": {"notes": ["The remaining notes are on the crystal's structure and ground state.", "DFT often gives a metal weak moments that the real one lacks, so this one's may not be real."]}, "run_times": {"this_property": ["Our DFT code, r²SCAN single point with Bader charges (11 atoms, 768 k-points, spin-polarised): 55 s on 16 vCPUs (AMD EPYC)."]}}